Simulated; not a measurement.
{"formula": "LaCuOS", "space_group": "P4/nmm", "property": "surface energy and band edges", "of": {"face": "(1 0 1)", "termination": "La, with CuO at 0.54 Å beneath it as cut"}, "method": {"name": "r²SCAN on a slab, with HSE06 for the band edges that are marked so", "program": "dft", "known_error": "In our tests on ten faces, ionisation energies were on average 0.4 eV off in HSE06 and 0.8 in r²SCAN, and up to 1.1 and 1.7 too low (MgO), and seven faces' affinities 0.3 and 0.4 eV off on average, and up to 0.9 and 1.2; the surface energy is untested."}, "notes": ["The band edges are the crystal's own, and leave out the face's states in the gap.", "The cut breaks 10.7 La–S (3.26 Å), 5.3 Cu–S (2.40 Å) and 5.3 La–O (2.36 Å) bonds per nm², besides 5.3 Cu–Cu (2.81 Å) contacts, for the two new faces together.", "The slab is bare and stoichiometric. A learned potential (PET-OMat) chose its cut and starting positions, from which r²SCAN relaxed it, with its middle held. A reconstruction may have been missed.", "The remaining notes are on the crystal's structure and ground state.", "r²SCAN puts Cu's and Ag's filled d levels too high, so such a compound's gap is typically 0.6 to 1.1 eV too narrow, and can close."], "caution": "Some of these results are doubtful; see the notes after them.", "values": {"surface_energy_J_per_m2": 0.83, "ionisation_energy_eV": 2.68, "electron_affinity_eV": 0.75, "ionisation_energy_hse06_eV": 3.2, "electron_affinity_hse06_eV": 0.31, "gap_at_face_eV": 1.73, "empty_surface_states_below_conduction_bottom_eV": 0.2, "tensile_surface_stress_averaged_over_directions_N_per_m": 0.6, "outer_atoms_move_out_from_slab_middle_A": {"La": -0.08}}, "structure": {"origin_choice": 2, "cell": {"a": 3.98, "c": 8.536}, "sites": [["La", "2c", 0.25, 0.25, 0.3515], ["Cu", "2a", 0.75, 0.25, 0], ["O", "2b", 0.75, 0.25, 0.5], ["S", "2c", 0.25, 0.25, 0.8419]], "relaxed_in": "r²SCAN", "starting_structure": "a measured one from the Crystallography Open Database", "slab": {"atoms": 40, "thickness_A": 18.0, "surface_cell": {"a": 3.98, "b": 9.42, "gamma": 90.0}}}, "ground_state": {"method": "r²SCAN", "program": "dft", "energy_above_hull_meV_per_atom": 0, "magnetic_order": "none"}, "notes_on_the_results": {"notes": ["The lowest of the face's empty states lies only 0.95 eV under the vacuum level, and so may reach well outside the face.", "Another cut of this face gives 0.78 J/m²."]}, "run_times": {"this_property": ["The learned potential PET-OMat, first guess at the structure, which DFT may not use (8 atoms): 8 s on 4 vCPUs (AMD EPYC).", "The learned potential PET-OMat, screening and relaxations of candidate slabs, 3 runs (at most 128 atoms): from 24 s (1 face) to 3.7 min (13 faces) on 16 vCPUs (AMD EPYC), summing to 5.1 min.", "r²SCAN relaxation in a fixed cell (32 atoms, 10 k-points, cell with vacuum, 6 steps): 4 s on one H100 GPU.", "r²SCAN relaxation in a fixed cell, 2 runs (24 atoms, 10 k-points, cell with vacuum): 31 s (6 steps) and 37 s (7 steps) on 4 vCPUs.", "r²SCAN single point, 6 runs: from 7 s (8 atoms, 126 k-points) to 52 s (32 atoms, 12 k-points, cell with vacuum) on 4 vCPUs (AMD EPYC), summing to 2.6 min.", "r²SCAN relaxation in a fixed cell, 5 runs (10 k-points, cell with vacuum): from 25 s (24 atoms, 6 steps) to 70 s (48 atoms, 6 steps) on 16 vCPUs (Intel Xeon), summing to 3.2 min.", "r²SCAN single point, 4 runs (cell with vacuum): from 20 s (40 atoms, 18 k-points) to 29 s (48 atoms, 12 k-points) on 16 vCPUs (Intel Xeon), summing to 1.7 min.", "r²SCAN single point, 5 runs (cell with vacuum): from 18 s (24 atoms, 8 k-points) to 50 s (24 atoms, 18 k-points) on 4 vCPUs (Intel Xeon), summing to 2.6 min.", "r²SCAN single point with band energies, 4 runs (cell with vacuum): from 47 s to 64 s (both of those: 40 atoms, 18 k-points, bands at 21 k-points) on 16 vCPUs (Intel Xeon), summing to 3.9 min.", "r²SCAN single point with band energies (8 atoms, 64 k-points, bands at 1 k-point): 7 s on 4 vCPUs (Intel Xeon).", "HSE06 single point (8 atoms, 64 k-points): 25 s on 16 vCPUs (Intel Xeon).", "HSE06 single point, 4 runs (8 k-points, cell with vacuum): from 56 s (24 atoms) to 1.8 min (32 atoms) on 16 vCPUs (Intel Xeon), summing to 5.1 min.", "Together these used 5.6 vCPU-hours and 4 s of an H100.", "These runs were for 4 cuts of its faces together."]}}